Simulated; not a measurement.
{"formula": "Sr2MgHfS5", "space_group": "Cmc2_1", "property": "piezoelectric response", "method": {"name": "r²SCAN, from the Berry phases and stresses of strained cells, the Born charges and the vibrations at Γ, at 0 K", "program": "dft", "known_error": "In our tests of r²SCAN on three crystals like wurtzite, d₃₃ was 2 to 20% from the measured one, and a soft crystal's coefficients, or those whose electrons' and atoms' parts largely cancel, can be much further off."}, "notes": ["The coefficients are the independent ones of one domain, in Voigt's notation, with x along a and y in the plane of a and b. e is for a held strain, and d for a free crystal. Both change sign in the inverted crystal.", "The values leave out spin–orbit coupling.", "The remaining notes are on the crystal's structure and ground state.", "The gap in r²SCAN is typically 20 to 30% too narrow, by our tests."], "structure": {"cell": {"a": 3.923, "b": 16.845, "c": 12.875}, "sites": [["Sr", "4a", 0, 0.0937, 0], ["Sr", "4a", 0, 0.1306, 0.361], ["Mg", "4a", 0, 0.4461, 0.2183], ["Hf", "4a", 0, 0.2198, 0.6417], ["S", "4a", 0, 0.0684, 0.6105], ["S", "4a", 0, 0.2722, 0.0058], ["S", "4a", 0, 0.2992, 0.271], ["S", "4a", 0, 0.3656, 0.6694], ["S", "4a", 0, 0.4988, 0.8873]], "relaxed_in": "r²SCAN", "starting_structure": "a calculated one from the Alexandria database"}, "values": {"largest_longitudinal_e_C_per_m2": 0.77, "largest_longitudinal_d_pC_per_N": 16.5, "largest_shear_d_pC_per_N": 14.0, "size_of_hydrostatic_d_pC_per_N": 14.3, "largest_longitudinal_g_mV_m_per_N": 120, "largest_thickness_coupling_k2_percent": 8.6, "largest_shear_thickness_coupling_k2_percent": 2.6, "largest_clamped_film_e31f_C_per_m2": 0.25, "largest_harvesting_figure_GPa": 0.46, "e_C_per_m2": {"e15": 0.32, "e24": 0.14, "e31": 0.14, "e32": 0.43, "e33": 0.77}, "d_pC_per_N": {"d15": 13.4, "d24": 5.1, "d31": -2.4, "d32": 0.2, "d33": 16.5}, "elastic_constants_GPa": {"C11": 113, "C12": 23.0, "C13": 24.6, "C22": 69.4, "C23": 28.7, "C33": 49.9, "C44": 28.0, "C55": 23.7, "C66": 32.2}}, "ground_state": {"method": "r²SCAN", "program": "dft", "energy_above_hull_meV_per_atom": 41, "magnetic_order": "none"}, "notes_on_the_results": {"notes": ["The longitudinal e is largest in size along c, at +0.77 C/m². Of that, −0.03 comes from the electrons with the atoms held, and +0.80 from the atoms' shifts, to which the vibration at 44 cm⁻¹ (46% Hf, 25% Sr and 24% S, by kinetic energy) gives +0.51.", "A plate's most nearly longitudinal thickness vibration has a coupling k² of up to 8.6%, with the plate's normal along c. Along it, the static permittivity with the cell held is 14.2, and the stiffness against stretching is 50 GPa. A shear thickness vibration's k² is up to 2.6%, with the normal along (x, y, z) = (0.57, 0.00, 0.82). Its motion is along (x, y, z) = (−0.63, 0.00, 0.78), with an e of 0.35 C/m² in size and a stiffness at zero field of 23.8 GPa. The static permittivity along that normal is 21.9.", "In a film that its substrate holds in the plane, the transverse coefficient e₃₁,f, which is the charge on its faces for a stretch in the plane, is up to 0.25 C/m² in size, with the film's normal along (x, y, z) = (0.00, 0.75, 0.66). With that normal, e₃₁,f is +0.25 C/m² for a stretch along (x, y, z) = (0.00, −0.66, 0.75), against −0.08 for one across that. Of the +0.25, +0.04 comes from the electrons with the atoms held, and +0.21 from the atoms' shifts, to which the vibration at 44 cm⁻¹ (46% Hf, 25% Sr and 24% S, by kinetic energy) gives +0.26. The harvesting figure e₃₁,f²/ε is up to 0.46 GPa, with the normal along (x, y, z) = (0.00, 0.75, 0.66), where the film's relative permittivity is 15.3.", "In size, the largest longitudinal d is 16.5 pC/N, along c. The largest voltage coefficient g of a plate with electrodes on its faces, which is d over the free crystal's permittivity, both along its normal, is 120 mV m/N, along c. The largest shear coefficient of any cut is 14.0 pC/N in size, with the field along (x, y, z) = (0.86, 0.00, 0.52), and the shear in a plane that contains the field. The hydrostatic coefficient, which is the polarisation that an equal pressure on all sides gives, is 14.3 pC/N in size. For a field along the polar axis, in whichever sense gives the larger result, the least of the three principal strain coefficients is −2.4 pC/N."]}, "run_times": {"this_property": ["r²SCAN DFPT Γ-point phonons, permittivity and Born charges with their ground state (18 atoms, 81 k-points, further k-points of its own for the field's response): 2.6 min on 16 vCPUs (AMD EPYC).", "r²SCAN single point with Berry-phase polarisation, 7 runs (18 atoms, 243 k-points): 19 to 54 s each on 16 vCPUs, summing to 4.9 min.", "Together these used 2.0 vCPU-hours."]}}